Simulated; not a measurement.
{"formula": "HfIr4Sn6", "space_group": "I-42m", "property": "optical response and colour of a metal", "method": {"name": "r²SCAN", "program": "dft", "known_error": "In our tests on 21 metals, its reflectance near 633 nm missed the measured one by 4 percentage points in the median, but by 19 to 28 in copper, TiN and AuAl₂, and in an earlier test by 38 in VN."}, "notes": ["The spectrum is that of independent particles, without local fields or spin–orbit coupling. The free electrons' damping isn't calculated, but taken as 0.1 eV. The transitions between bands are smeared by 0.1 eV, and their lifetimes, which would smooth peaks and dips, are left out.", "A reflectance is a flat surface's at normal incidence, and the colour is that of its mirror reflection in daylight. They and ε are means over polarisations. The film is free-standing and has that mean ε, and the sunlight is AM1.5G. The sphere is far smaller than the wavelength, and a value for a range is a mean over photon energy. The dip is the lowest clear local minimum from 390 to 750 nm, and its place is only rough.", "The lowest plasmon is taken as the first energy at which ε₁ rises through zero with an ε₂ under 2, or under 5 if that zero is sharp. The strongest peak of energy loss can lie far higher. Over 8 eV ε₁ often grazes zero, so the plasmon can be many eV wide, and another zero could have counted. Its energy hasn't been tested against measurement."], "structure": {"cell": {"a": 6.924, "c": 9.655}, "sites": [["Hf", "2a", 0, 0, 0], ["Ir", "8i", 0.197, 0.197, 0.4294], ["Sn", "4c", 0, 0.5, 0], ["Sn", "8i", 0.1508, 0.1508, 0.7102]], "relaxed_in": "r²SCAN", "starting_structure": "a guess, made by putting other elements into a known structure and scaling its cell"}, "values": {"unscreened_plasma_energy_of_free_electrons_eV": 2.86, "least_unscreened_plasma_energy_over_polarisations_eV": 2.47, "polarisation_of_plasmon_and_onset": "along c", "lowest_plasmon_eV": 14.56, "interband_onset_eV": null, "reflectance_percent": {"450 nm": 47, "550 nm": 39, "633 nm": 40, "650 nm": 41}, "permittivity_at_633_nm": {"ε1": 8.7, "ε2": 13}, "dip_in_reflectance": {"wavelength_nm": 580, "reflectance_percent": 37}, "interband_ε2": {"0.5 eV": 51, "0.75 eV": 27, "1 eV": 16, "1.25 eV": 13, "1.5 eV": 12, "2 eV": 12, "3 eV": 18, "5 eV": 13}, "colour_CIELAB": {"L*": 70, "a*": 0, "b*": -8, "C*": 8}, "sunlight_absorbed_by_an_opaque_piece_percent": 54, "daylight_through_a_10_nm_film_percent": 33, "width_of_hyperbolic_range_eV": 0.0, "absorption_of_a_small_sphere_in_water_um2_per_um3": {"400 to 700 nm": 9.3, "700 to 1350 nm": 6.4}, "mean_interband_ε2_from_800_to_2500_nm": 22}, "ground_state": {"method": "r²SCAN", "program": "dft", "energy_above_hull_meV_per_atom": 191, "magnetic_order": "none"}, "notes_on_the_results": {"notes": ["The free electrons' plasma energy is 2.86 eV (2.5 across c and 3.5 along c). The plasmon is given for light polarised along c, where the crystal conducts best. That polarisation's ε₁ first rises through zero at 1.43 eV, but with an ε₂ of 14 that is too damped to count as a plasmon. The lowest zero that is sharp, or has little loss, is the plasmon at 14.56 eV.", "Up to 8 eV, the mean ε₂ of the transitions between bands has a local peak of 19 at 2.7 eV. For light polarised along c, the ε₂ of the transitions between bands is already over 1 at 0.3 eV, the lowest energy that is looked at, so no onset is given. A clear window, in which it stays under 1 just above the plasmon, is looked for only where the plasmon lies under 5 eV.", "At 633 nm, depending on the polarisation, it reflects 43% across c and 35% along c, a contrast of 8 points.", "Between 0.5 and 5 eV, a small sphere of it in water absorbs with its most prominent peak at 2.00 eV, where its cross-section for each volume is 9.1 μm² per μm³ and ε is 6.2 + 8.7i for the polarisation that absorbs most. By 5 eV that cross-section has risen further, to 38. The sphere's plasmon needs ε₁ near −3.5 and a small ε₂.", "From 0.95 eV to 1.42 eV, ε₁ is negative for one polarisation and positive for another, and that is the widest of several such stretches. But to count as hyperbolic it has to be larger in size than ε₂ in both, and no such range is 0.05 eV wide. Within that stretch it comes nearest at 1.08 eV, where ε is 6.5 + 9.9i across c and −6.9 + 23i along c."]}, "run_times": {"this_property": ["r²SCAN single point with independent-particle optics (11 atoms, 7×7×7 k-mesh, 181 bands, k·p interpolation between the k-points): 2.3 min on 4 vCPUs (AMD EPYC)."]}}